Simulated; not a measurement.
{"formula": "YPd", "space_group": "Pnma", "property": "optical response and colour of a metal", "method": {"name": "r²SCAN", "program": "dft", "known_error": "In our tests on 21 metals, its reflectance near 633 nm missed the measured one by 4 percentage points in the median, but by 19 to 28 in copper, TiN and AuAl₂, and in an earlier test by 38 in VN."}, "notes": ["The spectrum is that of independent particles, without local fields or spin–orbit coupling. The free electrons' damping isn't calculated, but taken as 0.1 eV. The transitions between bands are smeared by 0.1 eV, and their lifetimes, which would smooth peaks and dips, are left out.", "A reflectance is a flat surface's at normal incidence, and the colour is that of its mirror reflection in daylight. They and ε are means over polarisations. The film is free-standing and has that mean ε, and the sunlight is AM1.5G. The sphere is far smaller than the wavelength, and a value for a range is a mean over photon energy.", "The lowest plasmon is taken as the first energy at which ε₁ rises through zero with an ε₂ under 2, or under 5 if that zero is sharp. The strongest peak of energy loss can lie far higher. Over 8 eV ε₁ often grazes zero, so the plasmon can be many eV wide, and another zero could have counted. Its energy hasn't been tested against measurement."], "structure": {"cell": {"a": 7.005, "b": 4.594, "c": 5.533}, "sites": [["Y", "4c", 0.1843, 0.25, 0.1433], ["Pd", "4c", 0.0401, 0.25, 0.652]], "relaxed_in": "r²SCAN", "starting_structure": "a calculated one from the Alexandria database"}, "values": {"unscreened_plasma_energy_of_free_electrons_eV": 3.78, "least_unscreened_plasma_energy_over_polarisations_eV": 3.11, "polarisation_of_plasmon_and_onset": "along b", "lowest_plasmon_eV": 11.17, "interband_onset_eV": null, "reflectance_percent": {"450 nm": 44, "550 nm": 49, "633 nm": 53, "650 nm": 54}, "permittivity_at_633_nm": {"ε1": -3.1, "ε2": 14}, "interband_ε2": {"0.5 eV": 45, "0.75 eV": 46, "1 eV": 35, "1.25 eV": 25, "1.5 eV": 19, "2 eV": 14, "3 eV": 8.6, "5 eV": 6.8}, "plasmonic_quality_−ε1/ε2_at_633_nm": 0.22, "colour_CIELAB": {"L*": 76, "a*": 1, "b*": 6, "C*": 6}, "sunlight_absorbed_by_an_opaque_piece_percent": 43, "daylight_through_a_10_nm_film_percent": 34, "width_of_hyperbolic_range_eV": 0.0, "absorption_of_a_small_sphere_in_water_um2_per_um3": {"400 to 700 nm": 22, "700 to 1350 nm": 6.4}, "mean_interband_ε2_from_800_to_2500_nm": 34}, "ground_state": {"method": "r²SCAN", "program": "dft", "energy_above_hull_meV_per_atom": 0, "magnetic_order": "none"}, "notes_on_the_results": {"notes": ["The free electrons' plasma energy is 3.78 eV (3.8 along a, 4.3 along b and 3.1 along c). The plasmon is given for light polarised along b, where the crystal conducts best. That polarisation's ε₁ first rises through zero at 2.14 eV, but with an ε₂ of 8.5 that is too damped to count as a plasmon. The lowest zero that is sharp, or has little loss, is the plasmon at 11.17 eV.", "For light polarised along b, the ε₂ of the transitions between bands is already over 1 at 0.3 eV, the lowest energy that is looked at, so no onset is given. A clear window, in which it stays under 1 just above the plasmon, is looked for only where the plasmon lies under 5 eV.", "At 633 nm, by axis, ε is −7.8 + 17i along a, −2.3 + 8.6i along b and 0.67 + 17i along c. Depending on the polarisation, it reflects 62% along a, 46% along b and 51% along c, a contrast of 16 points.", "The absorption of a small sphere of it in water has no strong, clear peak between 0.5 and 5 eV, but rises to 75 μm² per μm³ by 5 eV. The sphere's plasmon needs ε₁ near −3.5 and a small ε₂.", "From 2.15 eV to 4.21 eV, ε₁ is negative for one polarisation and positive for another, and that is the widest of several such stretches. But to count as hyperbolic it has to be larger in size than ε₂ in both, and no such range is 0.05 eV wide. Within that stretch it comes nearest at 3.52 eV, where ε is −1.7 + 7.2i along a, 3.4 + 13i along b and 1.0 + 9.8i along c."]}, "run_times": {"this_property": ["r²SCAN single point with independent-particle optics (8 atoms, 336 k-points, 168-point k-mesh for the optics, 151 bands, k·p interpolation between the k-points): 2.4 min on 4 vCPUs (Intel Xeon)."]}}